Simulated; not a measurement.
{"capacitor": "A film of wurtzite Al₀.₈₆B₀.₁₄N (0001), 8 cation planes thick, at the polar bulk's lattice, between Pt(111) electrodes", "model": "It's a periodic stack at 0 K, which starts as one domain with abrupt, coherent interfaces, though the search may move their outermost anions. One slab of the electrode joins the film's top to the next image's bottom, which shorts the capacitor. The cell's area is 55.8 Å², each plane has 7 of the film's cations, and the electrodes are strained onto it. The alloy is one ordered arrangement, with the same composition in every layer, and its rarer cations in zigzag chains of neighbours across the film, so its gap can differ from a random alloy's. Unless a change is named, the film starts stoichiometric, in whole bilayers. Polarisation is counted from the flat, layered form's, so it points to the metal-polar face.", "method": "Plane-wave PAW DFT in VASP 6.6.1 at 520 eV, with 4 irreducible k-points, Gaussian smearing of 0.15 eV and no spin. For each face the learned potential PET-MAD proposed structures, from a basin-hopping search of the registry and the outermost atoms' places, at one orientation of the electrode. Where it found several low ones, they were ranked by three DFT steps each, in a film of 6 cation planes whose middle was held as in the bulk. The whole stack's atoms and its third cell vector were then relaxed in r²SCAN+rVV10, with PET-MAD proposing the steps. Every other method is a single point on that structure. A barrier is the distance from the Fermi level to the film's band edge, extrapolated to its outermost cations along the straight line of the electrostatic potential at its middle's atoms, whose slope is the field. In a polar (001) fluorite that line is fitted with a tail from each face, which falls to 31% a plane, so its field is the one that the middle would have without the faces' distortions. r²SCAN+rVV10's edges are those of a crystal that repeats the film's middle, on a Γ-centred mesh and without spin–orbit coupling. Each other method's edges are those, moved by its difference from r²SCAN+rVV10 in the bulk. r²SCAN+rVV10, PBEsol, LDA and RPBE, whose gaps are too small, are each self-consistent in the whole stack, as is TASK, whose gap is wider. The values with HSE06's edges keep r²SCAN+rVV10's potential and Fermi level in the stack. The polarisation is the Berry phase of the crystal that repeats the middle, and the displacement field adds the electrons' response to the film's field, by PBEsol's optical permittivity. A layer's offset is null where it lacks a fifth or more of the bulk's anions. A contact is a pair within 1.2 times the sum of its covalent radii, and isn't a bond where anions lie between two metals.", "known_errors": "These ideal interfaces miss our marks against measured ones, which are rough, oxidised and full of defects. Our 52 barriers with HSE06's edges are a mean of 0.6 eV (28%) off, counting three that we couldn't calculate as wholly wrong, and their changes between electrodes 0.47 eV (94%), with 71% of signs right. In GaN the Fermi level always came out too near the valence band, by up to 1.2 eV. In our own tests, HSE06 in the whole stack differed from its edges alone by a mean of 0.15 eV, and by up to 0.7 (25%). An electrode twice as thick moved two stacks' barriers by up to 0.07 eV (3%), and Quantum ESPRESSO matched VASP's PBEsol barriers to a mean of 0.01 eV (under 1%). The barriers' changes on switching also miss our mark. Eight are a mean of 0.7 eV (130%) from measured ones, which is worse than guessing no change. SrRuO₃'s screening length on BaTiO₃ is 2.1 and 3.4 times two measured ones. An electrode twice as thick moved two stacks' changes by 0.05 eV (14 and 10%). Faces of nearly the same energy can have very different barriers, and the search can miss a lower one. Between HfO₂, Hf₀.₅Zr₀.₅O₂ and ZrO₂ on one electrode, beyond the usual shift between those films, 30% of the barriers differed by over 0.25 eV (14% of their mean), and the worst by 2.5 eV, which can reverse the change on switching. So such a difference may come from the face that was found, and not from the film or electrode.", "numerical_checks": "The relaxation took 4 DFT points, and left a largest force of 0.028 eV/Å. A single point with spin ended with no moment over 0.05 µB. A finer k-mesh moves PBEsol's barriers by up to 0.025 eV (0.6% of its gap), and the voltage across the film from -0.040 to -0.046 V (by 13%).", "doubts": ["Some of these results are doubtful; see the notes after them."], "the_film's_bulk": {"lattice": "stress-free", "atoms_in_its_cell": 28, "that_cell's_r²SCAN+rVV10_edges_A": [8.015, 8.035, 4.827], "angles_deg": [90.0, 90.0, 120.0], "gaps_eV": {"r²SCAN+rVV10": 5.15, "PBEsol": 4.47, "LDA": 4.57, "RPBE": 4.58, "TASK": 6.17, "HSE06": 5.92}, "the_polar_phase's_r²SCAN+rVV10_polarisation_across_the_film_uC_per_cm2": 138.1, "its_PBEsol_optical_permittivity": 4.79}, "the_electrodes": {"crystal": "fcc Pt", "face": "Pt(111)", "r²SCAN+rVV10_bulk_a_b_c_A": [3.935, 3.935, 3.935], "principal_strains_to_fit_the_film_percent": [-3.7, -4.0], "atomic_planes": 5, "atoms_in_its_first_plane": {"Pt": 9}}, "on_switching": {"about": "The downward state is the upward one inverted. Each polarity has its own lowest interfaces, so these include any change in their bonding or registry, which a real electrode may not follow. The effective screening length is ε₀ times the barrier's change over the displacement field's, and is negative where that bonding outweighs the imperfect screening.", "either_electrode": {"electron_barrier_with_the_polarisation_pointing_away_less_towards_it_eV": {"r²SCAN+rVV10": 0.05, "PBEsol": 0.04, "LDA": 0.06, "RPBE": 0.03, "TASK": 0.04, "the_methods_agree_in_sign": "too close to tell", "PBEsol_on_a_finer_k-mesh": 0.05}, "r²SCAN+rVV10_effective_screening_length_A": 0.001}}, "polarised_upwards": {"outcome": "It stays polar, with 100% of the bulk's polarisation across its middle.", "between_the_outermost_cation_planes_A": 16.96, "barriers_at_the_bottom_and_top_eV": {"HSE06's edges on r²SCAN+rVV10's line-up": {"for_electrons": [3.96, 3.91], "for_holes": [1.95, 1.99]}, "r²SCAN+rVV10": {"for_electrons": [3.84, 3.79], "for_holes": [1.3, 1.35]}, "PBEsol": {"for_electrons": [3.33, 3.29], "for_holes": [1.13, 1.17]}, "LDA": {"for_electrons": [3.44, 3.38], "for_holes": [1.12, 1.18]}, "RPBE": {"for_electrons": [3.39, 3.36], "for_holes": [1.17, 1.2]}, "TASK": {"for_electrons": [4.72, 4.68], "for_holes": [1.44, 1.48]}, "PBEsol_on_a_finer_k-mesh": {"for_electrons": [3.31, 3.26], "for_holes": [1.15, 1.19]}}, "upward_field_in_the_film_MV_per_cm": {"r²SCAN+rVV10": -0.3, "PBEsol": -0.2, "LDA": -0.4, "RPBE": -0.2, "TASK": -0.2}, "r²SCAN+rVV10_in_the_middle": {"upward_polarisation_of_its_structure_at_no_field_uC_per_cm2": 138.1, "upward_displacement_field_uC_per_cm2": 138.0, "strain_across_the_film_percent": 0.0}, "r²SCAN+rVV10_cation_planes_from_the_bottom": {"height_A": [0.0, 2.42, 4.84, 7.25, 9.66, 12.08, 14.5, 16.96], "cations'_offset_above_their_layer's_anions_A": [0.48, 0.56, 0.56, 0.56, 0.56, 0.56, 0.56, 0.59], "that_offset_in_the_bulk_A": [0.56, 0.56, 0.56, 0.56, 0.56, 0.56, 0.56, 0.56], "states_at_the_Fermi_level_per_eV_and_cation": [0.0052, 0.0012, 0.00014, 2.2e-05, 5.3e-05, 0.00033, 0.0031, 0.0078], "cations'_mean_Bader_charge_e": [2.37, 2.36, 2.36, 2.36, 2.36, 2.36, 2.36, 2.33]}, "r²SCAN+rVV10_interfaces": {"bottom": {"outermost_cations_to_the_electrode's_first_plane_A": 2.63, "that_plane's_buckling_A": 0.52, "outermost_non-metals'_heights_beyond_those_cations_A": {"N": [0.38, 0.43, 0.45, 0.48, 0.51, 0.53, 0.58]}, "contacts_from_the_film_to_the_electrode": [{"pair": "N–Pt", "per_nm2": 12.6, "shortest_and_mean_A": [2.1, 2.17]}, {"pair": "Al–Pt", "per_nm2": 16.1, "shortest_and_mean_A": [2.65, 2.9]}], "Bader_charge_of_the_electrode's_nearer_half_e_per_nm2": 1.22, "outermost_non-metals'_mean_Bader_charges_e": {"N": -1.93}, "search": "PET-MAD relaxed 192 structures, and DFT tried 4. In J/m² over the chosen one they had 0.00, 0.09, 0.16, 0.35 in r²SCAN+rVV10, roughly, and 0.00, 0.06, 0.21, 0.31 on PET-MAD."}, "top": {"outermost_cations_to_the_electrode's_first_plane_A": 2.43, "that_plane's_buckling_A": 0.24, "outermost_non-metals'_heights_beyond_those_cations_A": {"N": [-0.82, -0.6, -0.6, -0.57, -0.56, -0.53, -0.48]}, "contacts_from_the_film_to_the_electrode": [{"pair": "Al–Pt", "per_nm2": 21.5, "shortest_and_mean_A": [2.46, 2.68]}], "Bader_charge_of_the_electrode's_nearer_half_e_per_nm2": -6.79, "outermost_non-metals'_mean_Bader_charges_e": {"N": -2.34}, "search": "PET-MAD relaxed 192 structures, and DFT tried 3. In J/m² over the chosen one they had 0.04, 0.00, 0.02 in r²SCAN+rVV10, roughly, and -0.07, 0.00, 0.00 on PET-MAD."}}, "r²SCAN+rVV10_structure": {"formula": "N56B8Al48Pt45", "cell_A": [[8.015, 0.0, 0.0], [-4.021, 6.956, 0.0], [-0.203, -0.579, 31.831]], "only_these_atoms_are_printed": "those from 0.7 Å inside the outermost cations' planes to 3.7 Å outside", "atoms_x_y_z_A": "Pt 3.67 3.86 -2.98; Pt 2.33 1.58 -2.97; Pt 0.99 3.77 -2.59; Pt 4.87 1.60 -2.56; Pt -1.70 3.93 -2.56; Pt -2.88 6.32 -2.55; Pt -0.16 6.16 -2.52; Pt -0.53 1.50 -2.47; Pt 2.50 6.06 -2.46; N 3.92 2.18 -0.58; N 1.33 0.10 -0.53; N 1.11 3.28 -0.51; N -1.87 4.13 -0.48; N 0.28 6.23 -0.45; N 3.27 5.51 -0.43; N 7.00 1.11 -0.38; Al 2.13 1.77 -0.11; Al 4.35 3.94 -0.10; Al 5.13 0.89 -0.02; Al -0.63 2.87 0.03; Al 1.55 4.97 0.03; Al -1.43 5.85 0.07; B 3.91 6.89 0.10; N -1.50 6.04 16.36; N 2.06 1.64 16.36; N 5.06 0.88 16.40; N 4.36 3.83 16.40; N -0.71 2.95 16.43; B 1.54 0.22 16.44; N 1.55 4.90 16.48; Al 6.82 1.22 16.95; Al 3.35 5.28 16.99; Al -1.95 4.24 17.08; Al 3.82 2.14 17.08; Al 0.31 6.24 17.09; Al 1.05 3.16 17.10; Pt 2.79 2.91 19.28; Pt -1.21 5.20 19.33; Pt 6.82 0.59 19.34; Pt 4.12 0.58 19.35; Pt 4.13 5.24 19.36; Pt 5.47 2.90 19.40; Pt 0.13 2.89 19.45; Pt 1.46 5.24 19.47; Pt 1.46 0.57 19.52"}}, "notes_on_the_results": {"doubts": ["In this stack, the bottom electrode's planes 1 and 2, counted from the film, slid over the next by up to 0.8 Å, out of its crystal's stacking.", "In this stack, the top electrode's plane 2, counted from the film, slid over the next by 0.7 Å, out of its crystal's stacking."]}, "run_times": ["r²SCAN+rVV10 relaxation of the film's bulk crystal in VASP (28 atoms): 6,604 s on 32 vCPUs (AMD EPYC).", "r²SCAN+rVV10, PBEsol, LDA, RPBE, TASK band edges of the film's bulk crystal in VASP (28 atoms): 261 s on 32 vCPUs (Intel Xeon).", "HSE06 band edges of the film's bulk crystal in VASP (28 atoms): 4,354 s on 32 vCPUs (AMD EPYC).", "r²SCAN+rVV10 Berry phases and PBEsol optical permittivity of the film's bulk crystal in VASP (28 atoms): 1,156 s on 32 vCPUs (AMD EPYC).", "r²SCAN+rVV10 relaxation of an electrode's bulk crystal in VASP (4 atoms): 309 s on 16 vCPUs (AMD EPYC).", "search for an interface's structure with the learned potential PET-MAD, 2 runs (101 atoms): 493 to 581 s each on 32 vCPUs (AMD EPYC, Intel Xeon).", "first relaxation of a capacitor with the learned potential PET-MAD, 7 runs (129 to 157 atoms): 19 to 28 s each on 8 vCPUs (AMD EPYC, Intel Xeon).", "r²SCAN+rVV10 relaxation of a capacitor in VASP, with steps from PET-MAD, 7 runs (129 to 157 atoms): 1,138 to 3,538 s each on 32 vCPUs (AMD EPYC, Intel Xeon).", "r²SCAN+rVV10 single point of a capacitor in VASP, with Bader charges by critic2 (157 atoms): 851 s on 32 vCPUs (AMD EPYC).", "PBEsol, LDA, RPBE single points of a capacitor in VASP (157 atoms): 1,121 s on 32 vCPUs (AMD EPYC).", "PBEsol single point of a capacitor in VASP (157 atoms): 662 s on 32 vCPUs (Intel Xeon).", "r²SCAN+rVV10 single point of a capacitor with spin in VASP (157 atoms): 1,961 s on 32 vCPUs (AMD EPYC).", "TASK single point of a capacitor in VASP (157 atoms): 1,082 s on 32 vCPUs (AMD EPYC).", "r²SCAN+rVV10 band edges and Berry phase of a crystal that repeats the film's middle in VASP (28 atoms): 282 s on 32 vCPUs (AMD EPYC)."]}